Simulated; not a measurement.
{"formula": "Ta8Nb2Al", "space_group": "P-1", "property": "relaxed structure and formation energy", "method": {"name": "r²SCAN", "program": "dft", "known_error": "On alloys and other crystals with few anions or none in our tests, it missed measured formation enthalpies by 0.05 eV per atom and volumes by 1.5% on average. Its competing phases and elements may have used any of our builds. Put on one zero, their energies agreed within 0.13 meV per atom in nine of ten, but about one magnetic run in fifty ended in another state."}, "notes": ["A learned potential took the relaxation's first steps, and DFT finished it. No distortion of lower symmetry was looked for, except any that an order of spins or orbitals brings, so the crystal may be unstable against one.", "The values with spin–orbit coupling rest on a further run, with no atom moved. All the others leave it out.", "The hull is built from a list of measured and predicted phases of these elements, in the same method. Most of those were relaxed by a learned potential and then loosely by DFT, which in a few left the potential's cell as it was.", "In our tests the cohesive energies of 22 transition metals missed by 0.4 eV per atom on average, and a compound carries its elements' errors in proportion.", "The states at the Fermi level are averaged over about 0.1 eV.", "A label such as Ta1 counts that element's sites, in the structure's order.", "The formation energy is relative to bcc Ta, bcc Nb and fcc Al.", "Our list of phases has no other structure of this formula, so none was compared."], "values": {"formation_energy_eV_per_atom": -0.046, "energy_above_hull_meV_per_atom": 56, "cohesive_energy_eV_per_atom": 7.33, "band_gap_eV": 0.0, "states_at_fermi_level_per_eV_per_atom": 1.08, "unenhanced_sommerfeld_coefficient_mJ_per_K2_per_mol_of_atoms": 2.56, "density_g_per_cm3": 14.06, "volume_Å3_per_atom": 17.83, "magnetic_order": "none", "formation_energy_with_spin_orbit_eV_per_atom": -0.049, "band_gap_with_spin_orbit_eV": 0.0, "states_at_fermi_level_with_spin_orbit_per_eV_per_atom": 1.11, "dimensions_of_bonding": 3, "is_polar": false, "nearest_neighbours_Å": {"Ta–Nb": 2.81, "Ta–Ta": 2.83, "Ta–Al": 2.84}, "neighbours": {"Ta1": "12 Ta (7 at 2.83 to 2.87 and 5 at 3.27 to 3.34 Å) and 2 Al at 2.85 and 3.30 Å", "Ta2": "4 Nb (2 at 2.83 to 2.84 and 2 at 3.30 to 3.31 Å) and 10 Ta (6 at 2.83 to 2.89 and 4 at 3.25 to 3.34 Å)", "Ta3": "2 Nb at 2.81 and 3.31 Å, 2 Al at 2.84 and 3.29 Å and 10 Ta (6 at 2.85 to 2.89 and 4 at 3.26 to 3.29 Å)", "Ta4": "8 Ta (5 at 2.84 to 2.87 and 3 at 3.25 to 3.27 Å), 2 Al at 2.85 and 3.31 Å and 4 Nb (2 at 2.85 to 2.88 and 2 at 3.27 to 3.30 Å)", "Nb": "10 Ta (5 at 2.81 to 2.88 and 5 at 3.27 to 3.31 Å) and 4 Nb (2 at 2.85, 1 at 2.87 and 1 at 3.34 Å)", "Al": "12 Ta (6 at 2.84 to 2.85 and 6 at 3.29 to 3.31 Å) and 2 Al at 2.85 Å"}, "lowest_mixture_of_other_formulas": [{"formula": "Ta", "space_group": "P-42_1m", "share_of_atoms": 0.727, "formation_energy_eV_per_atom": -0.01, "lies_below_the_elements_reference": true, "structure_is_from": "the Materials Project"}, {"formula": "Nb2Al", "space_group": "P4_2/mnm", "share_of_atoms": 0.273, "formation_energy_eV_per_atom": -0.349, "structure_is_from": "the Materials Project"}], "energy_above_that_mixture_meV_per_atom": 56}, "structure": {"cell": {"a": 2.851, "b": 7.167, "c": 9.749, "alpha": 92.11, "beta": 95.99, "gamma": 97.58}, "sites": [["Ta", "2i", 0.1754, 0.6358, 0.9099], ["Ta", "2i", 0.2576, 0.4519, 0.3637], ["Ta", "2i", 0.3549, 0.2725, 0.8185], ["Ta", "2i", 0.4503, 0.0916, 0.273], ["Nb", "2i", 0.0823, 0.8164, 0.4521], ["Al", "1a", 0, 0, 0]], "relaxed_in": "r²SCAN", "before_relaxation": {"source": "a calculated one from the Alexandria database", "space_group": "P-1", "cell": {"a": 2.863, "b": 7.2, "c": 9.79, "alpha": 92.16, "beta": 96.21, "gamma": 97.63}, "sites": [["Ta", "2i", 0.1731, 0.6362, 0.9096], ["Ta", "2i", 0.2594, 0.4523, 0.3632], ["Ta", "2i", 0.3565, 0.2715, 0.8192], ["Ta", "2i", 0.4483, 0.0916, 0.2727], ["Nb", "2i", 0.0827, 0.8164, 0.4526], ["Al", "1a", 0, 0, 0]]}}, "notes_on_the_results": {"notes": ["No lower state came from starting with parallel or opposed spins."]}, "run_times": {"relaxation_and_ground_state": ["The learned potential PET-MAD, first guess at the structure, which DFT may not use (11 atoms): 38 s on 4 vCPUs (AMD EPYC).", "r²SCAN single point (11 atoms, 56 k-points, spin-polarised): 22 s on 4 vCPUs (AMD EPYC).", "r²SCAN single point, 23 runs: from 7 s (11 atoms, 176 k-points, light settings) to 34 s (22 atoms, 96 k-points, spin-polarised, light settings) on 16 vCPUs, summing to 6.4 min.", "r²SCAN relaxation (11 atoms, 208 k-points, 6 steps): 24 s on 16 vCPUs (AMD EPYC).", "r²SCAN single point with band energies (11 atoms, 252 k-points, bands at 586 k-points): 22 s on 16 vCPUs (AMD EPYC).", "r²SCAN single point with density of states (11 atoms, 120 k-points, 960-point k-mesh for the density of states): 15 s on 16 vCPUs (AMD EPYC).", "r²SCAN+SOC single point with density of states (11 atoms, 120 k-points, 960-point k-mesh for the density of states): 69 s on 16 vCPUs (AMD EPYC).", "Together these used 2.4 vCPU-hours."]}}